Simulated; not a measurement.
{"formula": "KNpTiO5", "space_group": "C2/c", "property": "refractive index and optical absorption", "method": {"name": "r²SCAN by independent particles, moved to HSE06's gap, without excitons, local fields, phonons or spin–orbit coupling", "program": "dft", "known_error": "We have no test on magnets, and in our tests on 54 other crystals with direct gaps over 1.2 eV, it missed the refractive index measured below the gap by 3% on average."}, "notes": ["Spin–orbit coupling, which is left out, splits a partly filled f shell, and may change the gap and this spectrum markedly.", "The onsets share the error of HSE06's gap. We have no test on such magnets, and in our tests on four magnetic dioxides of actinides HSE06 missed the measured gap by 0.3 eV on average.", "The remaining notes are on the crystal's structure and ground state.", "A partly filled 5f shell has several states in r²SCAN, and a calculation can end in one that is up to 0.1 eV per atom above the lowest, with another gap and another ranking of the magnetic orders.", "The ground state's moments on neptunium are the spins alone, without the orbital moments that spin–orbit coupling brings. The real moments on neptunium, and their order, may be quite different, or they may vanish.", "r²SCAN puts the filled 5f levels of neptunium too high and the empty ones too low, so the real gap may be much wider than r²SCAN's, as it was by 1.5 to 2 eV in our tests of three dioxides.", "With spin–orbit coupling a gap in r²SCAN is usually too narrow, so it needn't be nearer the real one than the gap without.", "r²SCAN can choose the wrong magnetic order, or give one to a crystal that really has none."], "caution": "Some of these results are doubtful; see the notes after them.", "values": {"refractive_index_at_long_wavelengths": 1.95, "electronic_permittivity": 3.82, "refractive_index_at_589_nm": 2.02, "refractive_index_at_589_nm_by_polarisation": {"at 14° from a": 1.93, "along b": 2.01, "at 11° from c": 2.11}, "birefringence_at_long_wavelengths": 0.137, "birefringence_at_589_nm": 0.182, "abbe_number": null, "onset_of_direct_absorption_at_1_per_μm_eV": 2.98, "onset_above_band_gap_eV": 0.24, "onset_of_direct_absorption_at_10_per_μm_eV": 3.13, "direct_absorption_at_589_nm_per_μm": 0, "efficiency_of_an_ideal_solar_cell_0.5_μm_thick_by_direct_absorption_percent": 4.8}, "structure": {"cell": {"a": 7.463, "b": 9.729, "c": 7.929, "beta": 115.11}, "sites": [["K", "4e", 0, 0.3348, 0.25], ["Np", "4a", 0, 0, 0], ["Ti", "4e", 0, 0.6895, 0.25], ["O", "4e", 0, 0.0643, 0.25], ["O", "8f", 0.0911, 0.2, 0.6123], ["O", "8f", 0.1923, 0.4232, 0.9005]], "relaxed_in": "r²SCAN", "starting_structure": "a calculated one from the Alexandria database"}, "ground_state": {"method": "r²SCAN", "program": "dft", "energy_above_hull_meV_per_atom": 67, "magnetic_order": "ferromagnetic", "kind_of_order_is_decided_in_this_method": false}, "notes_on_the_results": {"notes": ["Every transition is moved up by 1.94 eV, which makes the least direct gap 2.73 eV, as in HSE06. That is also its band gap.", "The transition across r²SCAN's least direct gap, at Γ, is forbidden or nearly so: its Kane energy 2|p|²/m is under 0.01 eV. No transition at that point up to 3.0 eV higher has a mean Kane energy of 1 eV.", "Some polarisation reaches 1 per μm at 2.93 eV, and at 3.01 eV all of them do, a spread of 0.08 eV. The first polarisation lies nearly perpendicular to the bc plane and the last at 9° from a, 40° apart.", "Up to 10 eV, the mean ε₂, smoothed by 0.1 eV, has peaks of 1.1 at 3.2 eV and 5.2 at 8.4 eV.", "The mean index rises by 0.0655 from 656 to 486 nm, for an Abbe number of 15.6, which doesn't count, since the crystal absorbs at or near those wavelengths.", "Sunlight (AM1.5G) offers 3.7 mA/cm² above the band gap of 2.73 eV, of which a film 500 nm thick on a mirror, with no reflection at its front, absorbs 2.2. With only the radiative loss of a perfect absorber with that gap, a film's efficiency would be 4.8%. That is as uncertain as the absorption near the edge.", "The shift exceeds the gap that it corrects, so the strength of the absorption near the edge is uncertain. Where that absorption is strong, the index is uncertain too, even at long wavelengths. In a magnet one shift for all transitions is crude, and those within an ion's own shell, which colour many such crystals, are missing. With Np, spin–orbit coupling could lower the edge by anything from almost nothing to about 1.2 eV, and no value from this spectrum is corrected for that. If p, d or f levels of Np form a band edge, spin–orbit coupling mixes them, which can brighten a weak or forbidden transition, though not one that parity forbids, and can shrink the spread between polarisations. r²SCAN misplaces the f levels of Np, so the transitions from or to them are unreliable.", "The remaining notes are on the crystal's structure and ground state.", "The magnetic order is undecided, since the lowest states are too close to rank with confidence.", "The gap depends on the order: in r²SCAN and on the same k-points, another state, with opposed spins and no net moment, has a gap that is 0.11 eV wider."]}, "run_times": {"this_property": ["HSE06 single point with band energies (16 atoms, 30 k-points, bands at 5 k-points, spin-polarised): 6.5 min on 16 vCPUs (Intel Xeon).", "PBEsol+U single point, 2 runs (16 atoms, 12 k-points, spin-polarised): 17 to 47 s each on 4 vCPUs (Intel Xeon).", "PBEsol+U search for the lowest filling of the orbitals (16 atoms, 12 k-points, spin-polarised, light settings): 83 s on 4 vCPUs (Intel Xeon).", "HSE06 single point with band energies, with its SCF unconverged, 2 runs (16 atoms, 30 k-points, bands at 5 k-points, spin-polarised): 97 s to 3.1 min each on 16 vCPUs.", "r²SCAN single point with independent-particle optics, 2 runs (16 atoms, 192 k-points, spin-polarised): 3.2 min (1 k-point for the optics, 56 empty bands) and 16 min (88 empty bands, k·p interpolation between the k-points) on 16 vCPUs (Intel Xeon).", "Together these used 8.4 vCPU-hours."]}}